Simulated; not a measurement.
{"fragment": "SiH3", "formula": "SiH3", "covered_by": "O*, 12 in the cell, or 11.8 a nm²", "face": "Ru(0001)", "about": "Part of a network of reactions for the thermal atomic layer deposition of Ru on itself. The slab was cut from the crystal at rev-vdW-DF2's lattice (a = 2.711, c = 4.276 Å), and is 6.4 Å thick, with its lowest 50% of atoms held. In rev-vdW-DF2's tests of this slab with Cl, CO and an adatom, a finer k-mesh than the energies' moved an energy of adsorption by up to 0.01 eV (0.5%), a wider cell (where the site was the same) by 0.01 eV (0.6%), and more held layers by 0.07 eV (3.3%), where the percentages are of those energies' mean size.", "method": "Plane-wave PAW DFT in our DFT code. rev-vdW-DF2 made the structures and vibrations, from starts that learned potentials proposed, and r²SCAN+rVV10, optB88-vdW and RPBE are single points on those structures. optB88-vdW is close kin to rev-vdW-DF2, so their agreement shows little. RPBE has no dispersion, so it binds large fragments too weakly, to the slab and to each other. A star marks what is adsorbed. Energies are electronic, with no zero-point energy unless they say so. PET-MAD ran with D3 dispersion. The slab is Ru64, with its lowest 32 atoms held, in a cell of 1.02 nm² by 22.5 Å, with a dipole correction. Its k-mesh is 2×2 shifted for structures and 3×3 shifted for energies, which are extrapolated from a Gaussian smearing of 0.2 eV. Each energy had a search for lower electronic states. rev-vdW-DF2's also tested for a magnet, and the other methods have spin only where it found one. In a bond or a structure the slab's atoms are marked (s) and the layer's (l), and z is from the slab's highest atom under the layer alone. Atoms count as bonded within 1.22 times the sum of their covalent radii plus 0.1 Å, and hollows of different stacking aren't told apart. Wavenumbers are with the slab held still, so by the reduced mass the stretch of a bond to one of its atoms is too low, by up to about half where that atom is much the lighter. The layer is held still too, so the stretch of a heavy atom's bond to one of its light atoms can be several times too low. The layer's copies are spectators, and whatever the equation names is added to them. Every structure has that same count, which stay whole on the slab but are arranged anew, and its energy is taken against the layer alone, as its own search arranged it, which needn't be the lowest way. What is added can squeeze the spectators into the rest of a small cell, which can cost more than on a wide face at this coverage. Only a metal atom that is added, bare or in a complex, may bond to spectators, and not if one of its ligands is their like. Any other bond to one counts as another species, and so as another step. Whether such a layer would form, or last at a process's temperature, isn't tested here.", "the_layer_alone_in_rev-vdW-DF2": {"copies_by_their_bonds": {"O to 3 Ru": 12}}, "known_errors": ["Against 9 binding energies of H, O and small molecules on Ru, Rh and Ir, derived from measurements, the mean absolute error was 0.33 eV (29% of the mean size) in rev-vdW-DF2, 0.49 (43%) in r²SCAN+rVV10, 0.33 (29%) in optB88-vdW and 0.29 (25%) in RPBE. In rev-vdW-DF2, all of them were too strong. RPBE's error is mostly that of NH₃ and two alkanes, which it binds too weakly or not at all. In rev-vdW-DF2, 7 differences between them of over 0.2 eV (0.61 on average) were 25% off, and 100% had the right sign. So rev-vdW-DF2 missed our pass mark (0.2 eV and 25%, with differences under 50% off and 85% right in sign). Trends between faces are barely tested. No measured case had a halogen, a precursor or a large ligand, or was on Mo or a compound.", "That check is of clean faces. Among spectators only two values were checked, water's binding among O on Ru and CO's barrier to burning among O on Rh (with 0.44 of a layer, against the measured 0.5), and the mean absolute error was 0.18 eV (20% of the mean size) in rev-vdW-DF2, 0.33 (37%) in r²SCAN+rVV10, 0.18 (21%) in optB88-vdW and 0.27 (30%) in RPBE. These are too few for a pass.", "A lower arrangement may exist. A fragment that is no step's reactant has seldom had such a start.", "Of 161 random states and tops on covered faces, a search twice as long from another seed found one lower by over 0.1 eV for 29 (18%), by 1.12 eV at most, and only a higher one for 25. It found one for 1 of the 2 that had none.", "In 14 random cases with no spin in the narrower cells, VASP's r²SCAN+rVV10 gave the saddles' heights over their two ends within 0.008 eV of this program's on average (1.0% of their mean size), and 0.04 eV at worst."], "search": "The learned potential PET-MAD relaxed 56 starts, and then 32 changes to the lowest. Some were set aside, as it bonded to a spectator (7 starts); it broke up (4 starts). Another learned potential relaxed the lowest again. DFT relaxed 5 of the proposed structures.", "reaction": "SiH4(g) → SiH3* + 0.5 H2(g)", "its_energy_eV": {"covered": {"rev-vdW-DF2": -0.83, "r²SCAN+rVV10": -1.09, "optB88-vdW": -0.72, "RPBE": -0.11, "range": "0.98 eV, 143% of their mean size (0.37 eV without RPBE)", "signs": "agree"}, "clean": {"rev-vdW-DF2": -2.6, "r²SCAN+rVV10": -2.98, "optB88-vdW": -2.37, "RPBE": -1.96}}, "rise_from_the_clean_face_eV": {"rev-vdW-DF2": 1.77, "r²SCAN+rVV10": 1.89, "optB88-vdW": 1.65, "RPBE": 1.85, "range": "0.24 eV, 13% of their mean size (0.24 eV without RPBE)", "signs": "agree"}, "in_rev-vdW-DF2": {"bonded": "Si to 3 Ru; H to 1 Ru", "bonded_on_the_clean_face": "Si to 3 Ru; H to 1 Ru (×2)", "bonds_to_the_slab_Å": {"Si1–Ru(s)": [2.43, 2.5, 2.96], "H4–Ru(s)": [1.75]}, "own_bonds_Å": {"Si1–H2": 1.49, "Si1–H3": 1.49, "Si1–H4": 1.68}, "bader_charge_e": 0.32, "bader_charges_e": {"Si1": 1.97, "H2": -0.61, "H3": -0.6, "H4": -0.44}, "work_function_eV": {"the_layer_alone": 6.48, "with_it": 6.07}, "wavenumbers_cm-1": "104 185 304 394 488 612 644 927 1219 1519 2143 2158", "to_the_nearest_spectators_Å": ["H4–O(l) 2.81", "Si1–O(l) 2.96", "Si1–O(l) 3.60"], "structure_Å": "Si1 0.00 0.00 2.01; H2 -1.14 0.51 2.82; H3 1.13 -0.35 2.92; H4 -0.53 -1.55 1.62; Ru(s) -0.45 -1.26 -0.10; Ru(s) -1.75 1.07 -0.12; Ru(s) 0.84 1.05 -0.01; O(l) -3.02 -2.78 1.22; O(l) 2.20 1.82 1.22; O(l) -3.01 1.79 1.20"}, "run_times": ["a search for a fragment's layers with the learned potential PET-MAD (82 atoms): 707 s on 16 vCPUs (AMD EPYC).", "anneals by molecular dynamics, and relaxations with a learned potential, and not DFT (76 atoms): 113 s on one shared H100.", "relaxations with a learned potential, and not DFT, 2 runs (76 to 80 atoms): 1 to 2 s each on one shared H100.", "rev-vdW-DF2 relaxation of a slab in our DFT code, 9 runs (76 to 80 atoms): 34 to 77 s each on 16 vCPUs (AMD EPYC).", "rev-vdW-DF2 single point on a slab in our DFT code, with a search for lower electronic states, 3 runs (76 to 80 atoms): 17 to 233 s each on 16 vCPUs (AMD EPYC).", "a search for a fragment's poses with the learned potential PET-MAD (68 atoms): 102 s on 16 vCPUs (AMD EPYC).", "a search for a fragment's poses among spectators with the learned potential PET-MAD (80 atoms): 155 s on 16 vCPUs (AMD EPYC).", "r²SCAN+rVV10 single point on a slab in our DFT code, with a search for lower electronic states, 2 runs (76 to 80 atoms): 132 to 142 s each on 16 vCPUs (AMD EPYC).", "optB88-vdW single point on a slab in our DFT code, with a search for lower electronic states, 2 runs (76 to 80 atoms): 44 to 48 s each on 16 vCPUs (AMD EPYC).", "RPBE single point on a slab in our DFT code, with a search for lower electronic states, 2 runs (76 to 80 atoms): 33 to 36 s each on 16 vCPUs (AMD EPYC).", "rev-vdW-DF2 force constants of an adsorbate by finite differences in our DFT code (80 atoms): 334 s on 16 vCPUs (AMD EPYC)."]}